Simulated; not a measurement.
{"formula": "HfZrFe2", "space_group": "Fm-3m", "property": "Bader charges", "method": {"name": "r²SCAN, with Bader's analysis of the density", "program": "our DFT code", "known_error": "In our tests on over 100 crystals, our DFT code's and VASP's mean charges of an element differed by 0.01 e in the median, and by about 0.3 e at most, in perchlorates, where our DFT code's match a calculation with all the electrons."}, "notes": ["A Bader charge is not an oxidation state: in a salt it's usually smaller, and in an alloy it also counts how the atoms share the space.", "Our own script averages the atoms' charges, and gives any maximum of the density on a bond between two like atoms of a non-metal or metalloid to those atoms.", "Electrons between the atoms, as in an electride, count as an atom's unless the density has a maximum there.", "The values leave out spin–orbit coupling.", "The remaining notes are on the crystal's structure and ground state.", "r²SCAN puts the magnetic metals Cr, Fe and Co too low in energy beside many of their compounds, so one that has been made can seem unstable, most of all where that element is among its competing phases.", "r²SCAN can give a metal moments that are too large, or that the real one lacks, and can choose the wrong order."], "caution": "The crystal's structure or ground state is in some doubt; see the notes after the results.", "structure": {"cell": {"a": 6.319}, "sites": [["Hf", "4a", 0, 0, 0], ["Zr", "4b", 0.5, 0.5, 0.5], ["Fe", "8c", 0.25, 0.25, 0.25]], "relaxed_in": "r²SCAN", "starting_structure": "a calculated one from the Materials Project"}, "values": {"mean_charges_e": {"Hf": 1.21, "Zr": 1.28, "Fe": -1.25}, "mean_basin_volumes_Å3": {"Hf": 14.4, "Zr": 13.9, "Fe": 17.4}}, "ground_state": {"method": "r²SCAN", "program": "our DFT code", "energy_above_hull_meV_per_atom": 117, "magnetic_order": "antiferromagnetic"}, "notes_on_the_results": {"notes": ["The remaining notes are on the crystal's structure and ground state.", "In its magnetic order, a distortion strains the crystal by up to 1.0%, which is averaged out in the structure that is given."]}, "run_times": {"this_property": ["Our DFT code, r²SCAN single point with Bader charges (8 atoms, 720 k-points, spin-polarised): 65 s on 4 vCPUs (AMD EPYC)."]}}